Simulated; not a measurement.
{"formula": "PdAg6Au5", "space_group": "C2/m", "property": "relaxed structure and formation energy", "method": {"name": "r²SCAN", "program": "dft", "known_error": "On alloys and other crystals with few anions or none in our tests, it missed measured formation enthalpies by 0.05 eV per atom and volumes by 1.5% on average. Its competing phases and elements may have used any of our builds. Put on one zero, their energies agreed within 0.13 meV per atom in nine of ten, but about one magnetic run in fifty ended in another state."}, "notes": ["A learned potential took the relaxation's first steps, and DFT finished it. No distortion of lower symmetry was looked for, except any that an order of spins or orbitals brings, so the crystal may be unstable against one.", "The values with spin–orbit coupling rest on a further run, with no atom moved. All the others leave it out.", "The hull is built from a list of measured and predicted phases of these elements, in the same method. Most of those were relaxed by a learned potential and then loosely by DFT, which in a few left the potential's cell as it was.", "In our tests the cohesive energies of 22 transition metals missed by 0.4 eV per atom on average, and a compound carries its elements' errors in proportion.", "The states at the Fermi level are averaged over about 0.1 eV.", "A label such as Ag1 counts that element's sites, in the structure's order.", "The formation energy is relative to fcc Pd (ferromagnetic in r²SCAN, unlike the real metal; the moments lower that metal by about 10 meV per Pd atom), fcc Ag and fcc Au."], "structure": {"cell": {"a": 9.651, "b": 8.729, "c": 4.967, "beta": 100.8}, "sites": [["Pd", "2a", 0, 0, 0], ["Ag", "4i", 0.2489, 0, 0.7523], ["Ag", "8j", 0.2487, 0.1657, 0.2493], ["Au", "2d", 0, 0.5, 0.5], ["Au", "4g", 0, 0.3306, 0], ["Au", "4h", 0, 0.1644, 0.5]], "relaxed_in": "r²SCAN", "before_relaxation": {"source": "a calculated one from the Alexandria database", "space_group": "C2/m", "cell": {"a": 9.715, "b": 8.768, "c": 5.059, "beta": 100.14}, "sites": [["Pd", "2a", 0, 0, 0], ["Ag", "4i", 0.2488, 0, 0.7524], ["Ag", "8j", 0.2487, 0.1657, 0.2492], ["Au", "2d", 0, 0.5, 0.5], ["Au", "4g", 0, 0.3308, 0], ["Au", "4h", 0, 0.1647, 0.5]]}}, "values": {"formation_energy_eV_per_atom": -0.079, "energy_above_hull_meV_per_atom": 17, "cohesive_energy_eV_per_atom": 3.28, "band_gap_eV": 0.0, "states_at_fermi_level_per_eV_per_atom": 0.26, "unenhanced_sommerfeld_coefficient_mJ_per_K2_per_mol_of_atoms": 0.62, "density_g_per_cm3": 14.05, "volume_Å3_per_atom": 17.13, "magnetic_order": "none", "formation_energy_with_spin_orbit_eV_per_atom": -0.079, "band_gap_with_spin_orbit_eV": 0.0, "states_at_fermi_level_with_spin_orbit_per_eV_per_atom": 0.27, "dimensions_of_bonding": 3, "is_polar": false, "nearest_neighbours_Å": {"Ag–Ag": 2.86, "Ag–Au": 2.87, "Au–Au": 2.87, "Pd–Au": 2.87}, "neighbours": {"Pd": "6 Au (4 at 2.87 and 2 at 2.89 Å) and 6 Ag (4 at 2.88 and 2 at 2.90 Å) [cuboctahedron]", "Ag1": "6 Ag (2 at 2.86, 2 at 2.89 and 2 at 2.92 Å), 5 Au (2 at 2.88, 2 at 2.91 and 1 at 2.93 Å) and 1 Pd at 2.90 Å [cuboctahedron]", "Ag2": "6 Ag (1 at 2.86, 4 at 2.89 and 1 at 2.92 Å), 5 Au (1 at 2.87, 2 at 2.90 and 2 at 2.92 Å) and 1 Pd at 2.88 Å [cuboctahedron]", "Au1": "6 Au (4 at 2.89 and 2 at 2.93 Å) and 6 Ag (4 at 2.90 and 2 at 2.93 Å) [cuboctahedron]", "Au2": "6 Ag (2 at 2.87, 2 at 2.91 and 2 at 2.92 Å), 5 Au (2 at 2.88, 2 at 2.89 and 1 at 2.96 Å) and 1 Pd at 2.89 Å [cuboctahedron]", "Au3": "2 Pd at 2.87 Å, 4 Au (1 at 2.87, 2 at 2.88 and 1 at 2.93 Å) and 6 Ag (2 at 2.88, 2 at 2.90 and 2 at 2.92 Å) [cuboctahedron]"}, "lowest_mixture_of_other_formulas": [{"formula": "AgAu", "space_group": "P4/mmm", "share_of_atoms": 0.667, "formation_energy_eV_per_atom": -0.079, "structure_is_by_analogy": true}, {"formula": "PdAg2Au", "space_group": "P4/mmm", "share_of_atoms": 0.333, "formation_energy_eV_per_atom": -0.116, "structure_is_from": "Alexandria"}], "energy_above_that_mixture_meV_per_atom": 12}, "notes_on_the_results": {"notes": ["The crystal lies 17 meV per atom above another structure of this formula, one from Alexandria in space group Immm. That structure has a formation energy of −0.095 eV per atom and 17.1 Å³ per atom, and is listed with 12 atoms in its primitive cell. On its own mesh of k-points, that structure's gap is zero in r²SCAN.", "No lower state came from starting with parallel spins."]}, "run_times": {"relaxation_and_ground_state": ["The learned potential PET-MAD, first guess at the structure, which DFT may not use (12 atoms): 13 s on 4 vCPUs (Intel Xeon).", "r²SCAN single point, 2 runs (12 atoms): 18 s (48 k-points, spin-polarised) and 19 s (144 k-points, light settings) on 4 vCPUs (Intel Xeon).", "r²SCAN single point, 3 runs (12 atoms): from 6 s (144 k-points, spin-polarised, light settings) to 30 s (500 k-points) on 16 vCPUs, summing to 50 s.", "r²SCAN relaxation, 2 runs (12 atoms): 13 s (196 k-points, 6 steps) and 48 s (500 k-points, 5 steps) on 16 vCPUs.", "r²SCAN single point with band energies (12 atoms, 252 k-points, bands at 326 k-points): 28 s on 16 vCPUs (Intel Xeon).", "r²SCAN single point with density of states (12 atoms, 90 k-points, 720-point k-mesh for the density of states): 20 s on 16 vCPUs (Intel Xeon).", "r²SCAN+SOC single point with density of states (12 atoms, 90 k-points, 720-point k-mesh for the density of states): 32 s on 16 vCPUs (AMD EPYC).", "Together these used 54 vCPU-minutes."]}}